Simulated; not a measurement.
{"formula": "Sr2FeHfO6", "space_group": "P4/mmm", "property": "relaxed structure and formation energy", "method": {"name": "r²SCAN+U (U = 2.5 eV on Fe)", "program": "dft", "known_error": "On oxides and halides with a U in our tests, it missed measured formation enthalpies by 0.03 eV per atom and volumes by 1% on average. Its competing phases and elements may have used any of our builds. Put on one zero, their energies agreed within 0.13 meV per atom in nine of ten, but about one magnetic run in fifty ended in another state."}, "notes": ["A learned potential took the relaxation's first steps, and DFT finished it. No distortion of lower symmetry was looked for, except any that an order of spins or orbitals brings, so the crystal may be unstable against one.", "The values with spin–orbit coupling rest on a further run, with no atom moved and the spins started along c. All the others leave it out.", "The hull is built from a list of measured and predicted phases of these elements, in the same method. Most of those were relaxed by a learned potential and then loosely by DFT, which in a few left the potential's cell as it was.", "The energies of the metals with a U, and of O₂, F₂ and Cl₂, each have a shift that is fitted to measured formation enthalpies.", "The states at the Fermi level are averaged over about 0.1 eV.", "A label such as O1 counts that element's sites, in the structure's order.", "The formation energy is relative to fcc Sr (ferromagnetic in r²SCAN, unlike the real metal; the moments lower that metal by about 8 meV per Sr atom), Fe's fitted energy, hcp Hf and O₂'s fitted energy.", "r²SCAN+U can choose the wrong magnetic order, or give one to a crystal that really has none."], "caution": "Some of these results are doubtful; see the notes after them.", "values": {"formation_energy_eV_per_atom": -2.943, "energy_above_hull_meV_per_atom": 45, "band_gap_eV": 0.0, "states_at_fermi_level_per_eV_per_atom": 0.07, "unenhanced_sommerfeld_coefficient_mJ_per_K2_per_mol_of_atoms": 0.15, "density_g_per_cm3": 6.57, "volume_Å3_per_atom": 12.77, "magnetic_order": "ferromagnetic", "kind_of_order_is_decided_in_this_method": true, "net_moment_μB_per_formula_unit": 4.0, "formation_energy_with_spin_orbit_eV_per_atom": -2.943, "band_gap_with_spin_orbit_eV": 0.0, "states_at_fermi_level_with_spin_orbit_per_eV_per_atom": 0.07, "dimensions_of_bonding": 3, "is_polar": false, "nearest_neighbours_Å": {"Fe–O": 1.85, "Hf–O": 2.02, "Sr–O": 2.72}, "neighbours": {"Sr": "12 O (4 at 2.72, 4 at 2.85 and 4 at 2.91 Å) [SrO₁₂ cuboctahedron]", "Fe": "6 O (2 at 1.85 and 4 at 2.02 Å) [FeO₆ octahedron]", "Hf": "6 O (4 at 2.02 and 2 at 2.07 Å) [HfO₆ octahedron]", "O1": "2 Hf at 2.02 Å (180° apart) and 4 Sr at 2.91 Å", "O2": "2 Fe at 2.02 Å (180° apart) and 4 Sr at 2.72 Å", "O3": "1 Fe at 1.85 Å, 1 Hf at 2.07 Å (Fe–O–Hf 180°) and 4 Sr at 2.85 Å"}, "shortest_distances_of_other_pairs_Å": {"Sr–Fe": 3.39, "Sr–Hf": 3.54, "Sr–Sr": 3.65, "Fe–Hf": 3.92}, "lowest_mixture_of_other_formulas": [{"formula": "SrFeO3", "space_group": "Pm-3m", "share_of_atoms": 0.5, "formation_energy_eV_per_atom": -2.236, "structure_is_from": "the Materials Project"}, {"formula": "SrHfO3", "space_group": "Pnma", "share_of_atoms": 0.5, "formation_energy_eV_per_atom": -3.741, "structure_is_from": "the Materials Project"}], "energy_above_that_mixture_meV_per_atom": 45}, "structure": {"cell": {"a": 4.037, "c": 7.838}, "sites": [["Sr", "2g", 0, 0, 0.2326], ["Fe", "1c", 0.5, 0.5, 0], ["Hf", "1d", 0.5, 0.5, 0.5], ["O", "2e", 0, 0.5, 0.5], ["O", "2f", 0, 0.5, 0], ["O", "2h", 0.5, 0.5, 0.236]], "relaxed_in": "r²SCAN+U (U = 2.5 eV on Fe)", "before_relaxation": {"source": "a calculated one from the Alexandria database", "space_group": "P4/mmm", "cell": {"a": 4.068, "c": 7.965}, "sites": [["Sr", "2g", 0, 0, 0.2329], ["Fe", "1c", 0.5, 0.5, 0], ["Hf", "1d", 0.5, 0.5, 0.5], ["O", "2e", 0, 0.5, 0.5], ["O", "2f", 0, 0.5, 0], ["O", "2h", 0.5, 0.5, 0.2399]]}}, "notes_on_the_results": {"notes": ["Through its 12 O, Sr shares faces with 6 Sr, 4 Fe and 4 Hf, and corners with 12 Sr. Through its 6 O, Fe shares faces with 8 Sr, and corners with 4 Fe (Fe–O–Fe 180°) and 2 Hf. Through its 6 O, Hf shares faces with 8 Sr, and corners with 2 Fe and 4 Hf (Hf–O–Hf 180°).", "Another structure of this formula, one from the Materials Project in space group C2/m, lies 1 meV per atom above the crystal, which counts as a tie, and has nearly the same volume.", "The Fe ions lie on a symmetry axis and, by a rough count from the net moment, may have their d level partly filled, and no run started from a Jahn–Teller distortion that alternates from ion to ion. So r²SCAN+U could have missed a gap that needs such a distortion, or an order of the orbitals or charges.", "Occupations of the d shells' natural orbitals, out of 1 for each spin, with U = 2.5 eV on Fe: Fe, majority 1.00 × 3, 0.92, 0.83 and minority 0.33, 0.26, 0.17 × 2, 0.14.", "The electrons with a U may settle in several states, and this is the lowest that a search found in this cell.", "Its electrons could fill whole bands, but these overlap the next by at least 1.99 eV.", "The crystal comes out as a metal with its U, which suits insulators: a U favours moments, and an order of charges or orbitals that would open a gap can be missed."]}, "run_times": {"relaxation_and_ground_state": ["The learned potential PET-OMat, first guess at the structure, which DFT may not use (10 atoms): 10 s on 4 vCPUs (AMD EPYC).", "r²SCAN+U single point, 13 runs (spin-polarised): from 6 s (10 atoms, 150 k-points, light settings) to 29 s (20 atoms, 72 k-points, light settings) on 4 vCPUs (AMD EPYC), summing to 2.4 min.", "r²SCAN+U single point, 5 runs (spin-polarised): from 12 s (10 atoms, 720 k-points) to 75 s (40 atoms, 256 k-points) on 16 vCPUs (AMD EPYC), summing to 2.6 min.", "r²SCAN+U search for the lowest filling of the orbitals, 2 runs (10 atoms, 18 k-points, spin-polarised, light settings): 6 to 7 s each on 4 vCPUs (AMD EPYC).", "r²SCAN+U relaxation, 6 runs (spin-polarised): from 15 s (10 atoms, 294 k-points, 5 steps) to 3.2 min (40 atoms, 256 k-points, 5 steps) on 16 vCPUs (AMD EPYC), summing to 6.4 min.", "r²SCAN+U single point (10 atoms, 150 k-points, light settings): 4 s on 4 vCPUs (AMD EPYC).", "r²SCAN+U single point (20 atoms, 392 k-points, spin-polarised): 66 s on 16 vCPUs (AMD EPYC).", "r²SCAN+U relaxation (20 atoms, 392 k-points, spin-polarised, 5 steps): 5.0 min on 16 vCPUs (AMD EPYC).", "r²SCAN+U single point with band energies, 2 runs (10 atoms, 1,024 k-points, spin-polarised): 13 s (bands at 20 k-points) and 20 s (bands at 160 k-points) on 16 vCPUs (AMD EPYC).", "r²SCAN+U single point with density of states (10 atoms, 144 k-points, 1,152-point k-mesh for the density of states, spin-polarised): 12 s on 16 vCPUs (AMD EPYC).", "r²SCAN+U+SOC single point with density of states (10 atoms, 144 k-points, 1,152-point k-mesh for the density of states): 29 s on 16 vCPUs (AMD EPYC).", "Together these used 4.5 vCPU-hours."]}}